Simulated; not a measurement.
{"title": "SiCl₂(g) → SiCl₂*, at an atom of a step's edge and the lower terrace's nearest (bare Si and bare C) on otherwise H-covered 4H-SiC(000-1) with bilayer steps", "sort": "addition to dangling bonds", "process": "epitaxy on 4H-SiC from the vapour, or its doping, pretreatment or contamination", "equation": "SiCl₂(g) → SiCl₂*", "surface": "H-covered 4H-SiC(000-1) with bilayer steps: the face that ends in C, with a strip of the top bilayer, four zigzag chains wide, that runs along ⟨11-20⟩ and repeats every eight. The slab is two atomic layers thinner between the strips. The site is at the edge that ends in atoms with one dangling bond each. At the other edge, a top atom of Si is bonded to the lower terrace, and one of C bears two H. The terraces are far narrower than an off-axis wafer's, and only one of the polytype's two sorts of bilayer is on top. Each dangling bond bears H, except at the reacting site. The site is an atom of a step's edge and the lower terrace's nearest (Si and C), which are bare. What it costs to uncover a site isn't counted. In the equation, * marks a group on the surface.", "molecules": ["dichlorosilylene"], "series": [{"series": "addition to dangling bonds, as the reaction changes (crystal: 4H-SiC; face: (000-1) with bilayer steps; cover of the other sites: H; at an atom of a step's edge and the lower terrace's nearest (bare Si and bare C))", "what_changes": "the reaction", "here": "SiCl₂(g) → SiCl₂*"}, {"series": "addition to dangling bonds, as the face changes (reaction: SiCl₂(g) → SiCl₂*; crystal: 4H-SiC; cover of the other sites: H; site: an atom of a step's edge and the lower terrace's nearest)", "what_changes": "the face", "here": "(000-1) with bilayer steps, at an atom of a step's edge and the lower terrace's nearest (bare Si and bare C)"}, {"series": "addition to dangling bonds, as the site changes (reaction: SiCl₂(g) → SiCl₂*; crystal: 4H-SiC; face: (000-1) with bilayer steps; cover of the other sites: H)", "what_changes": "the site", "here": "at an atom of a step's edge and the lower terrace's nearest (bare Si and bare C)"}], "method": {"slab": "The slab has 6 atomic layers, and was built at the bulk's r²SCAN+rVV10 lattice constants. Its lowest two layers are held, as is the underside's ending of H. The top's reconstruction and cover were chosen, and weren't tested against others. For this record DFT relaxed all but the 96 held atoms of the slab's 230 (Si₈₀C₈₀H₇₀), in a periodic cell of 12.30 by 21.30 Å at 90° (2.62 nm²) that is 25 Å high.", "dft": "Plane-wave PAW DFT in our DFT code, with a cutoff of 510 eV (around which the plane waves fade out), the single k-point (0.25, 0.25), Gaussian smearing of 0.02 eV and a dipole correction. Each gas is one molecule in a box, at the same cutoff. Structures were converged on r²SCAN+rVV10's own forces, to 0.03 eV/Å unless a doubt says otherwise, by our optimiser, in which a learned potential only chooses the next point. Each energy is then a single point with a search for lower electronic states, magnetic ones included. The values in HSE06-D3(BJ), rev-vdW-DF2 and RPBE are such single points on r²SCAN+rVV10's structures, and not those methods' own minima or saddles. RPBE has no dispersion term, so can put a state that dispersion binds, as it does a large adsorbed molecule, far too high.", "search": "Paths were searched with the potential PET-MAD (PET-MAD-S 1.6, learned from r²SCAN without spin), with D3(BJ) added. From 1 choice of reacting atoms it relaxed 80 poses with the bonds half made, tried to climb from 1 of them to saddles, and drove the bonds from 10 other starts, and found 10 paths, repeats included. DFT puts this surface lowest with opposed spins on its two bare atoms, but the potential knows no spin and searched on the closed shell's structure, so a radical's route could have been missed. One of the lowest paths was then tried in DFT. Each saddle has a negative curvature in DFT, and was followed down on both sides. A lower path, or another reaction altogether, may exist. Any barrier between the gas and the path's start wasn't searched for in DFT.", "zero_point_terms": "They are harmonic, from the vibrations of 13 atoms at and around the reacting bonds, with all the others held. Each is for r²SCAN+rVV10's own states, and needn't suit a method whose value is between others."}, "known_errors": ["This sort of step missed our check against measurements. Against the measured activation energy of acetylene's sticking on Si(001), with zero-point terms added and the lowest of our mechanisms, r²SCAN+rVV10 was 0.50 eV too low (311% of its size). On the same structures the error was 0.48 eV (302%) in HSE06-D3(BJ), 0.41 eV (255%) in rev-vdW-DF2, 0.01 eV (6%) in RPBE. An apparent activation energy of sticking is only a rough measure of the saddle's energy from the gas.", "In 94 random steps of this kind, a second search with two to four times the tries found a path more than 0.1 eV lower, or one with no barrier, in 6, where barriers averaged 1.0 eV. Six slower ones hadn't ended, and neither search can find a mechanism that wasn't among its routes.", "On our structures, mostly of non-metals, VASP's single points repeated 133 of r²SCAN+rVV10's barriers to 0.008 eV on average (1% of their mean size), and 159 reaction energies to 0.012 eV (1%). A finer k-mesh moved such values by under 0.01 eV on average (under 1%), and by 0.17 eV at most.", "Energies are electronic ones, extrapolated to no smearing, with no zero-point, thermal or entropy terms and no spin–orbit coupling. They hold for this slab and coverage, and the slab's size wasn't varied for this case."], "doubts": ["Some of these results are doubtful; see the notes after them."], "reacting_bonds": {"site_and_mechanism": "the Si atom bridges the two sites", "bonds_to_form": ["Si231–Si19", "Si231–C42"]}, "outcome": "One saddle was found on the path.", "values": [{"quantity": "barrier", "definition": "The energy of the saddle less that of the path's start.", "eV": {"r²SCAN+rVV10": 0.1, "HSE06-D3(BJ)": 0.09, "rev-vdW-DF2": -0.03, "RPBE": 0.06}, "agreement": "The slab's 3 methods with dispersion lie on both sides of zero, and span 0.13 eV.", "zero_point_term_to_add_eV": {"r²SCAN+rVV10": -0.01}}, {"quantity": "saddle's energy from the gas", "definition": "The energy of the saddle less that of the reactants apart. It's negative where the saddle lies below the gas's level.", "eV": {"r²SCAN+rVV10": -1.69, "HSE06-D3(BJ)": -1.99, "rev-vdW-DF2": -1.48, "RPBE": -0.68}, "agreement": "The slab's 3 methods with dispersion agree on the sign, and span 0.51 eV, or 30% of r²SCAN+rVV10's value. RPBE, without dispersion, has the same sign as r²SCAN+rVV10.", "zero_point_term_to_add_eV": {"r²SCAN+rVV10": 0.04}}, {"quantity": "reverse barrier", "definition": "The energy of the saddle less that of the path's end.", "eV": {"r²SCAN+rVV10": 2.4, "HSE06-D3(BJ)": 2.59, "rev-vdW-DF2": 2.39, "RPBE": 2.19}, "agreement": "The slab's 3 methods with dispersion span 0.20 eV, or 8% of r²SCAN+rVV10's value.", "zero_point_term_to_add_eV": {"r²SCAN+rVV10": -0.04}}, {"quantity": "adsorption energy, with a bond of the step's already formed", "definition": "The energy of the path's start less that of the reactants apart. In that state Si19–Si231 formed already, so the step has begun. Only places near the reacting sites were searched.", "eV": {"r²SCAN+rVV10": -1.79, "HSE06-D3(BJ)": -2.08, "rev-vdW-DF2": -1.46, "RPBE": -0.73}, "agreement": "The slab's 3 methods with dispersion agree on the sign, and span 0.62 eV, or 35% of r²SCAN+rVV10's value. RPBE, without dispersion, has the same sign as r²SCAN+rVV10.", "zero_point_term_to_add_eV": {"r²SCAN+rVV10": 0.05}}, {"quantity": "reaction energy", "definition": "The energy of the path's end less that of the reactants apart. It's negative where the step releases energy. The product is the minimum in which this path ends, and may not be the lowest.", "eV": {"r²SCAN+rVV10": -4.09, "HSE06-D3(BJ)": -4.58, "rev-vdW-DF2": -3.87, "RPBE": -2.87}, "agreement": "The slab's 3 methods with dispersion agree on the sign, and span 0.71 eV, or 17% of r²SCAN+rVV10's value. RPBE, without dispersion, has the same sign as r²SCAN+rVV10.", "zero_point_term_to_add_eV": {"r²SCAN+rVV10": 0.07}}], "rate_constants": {"about": "log₁₀ of rates in s⁻¹ over one saddle at one site, by harmonic transition-state theory. Each takes its method's energies, and r²SCAN+rVV10's quantum vibrations of the atoms that the zero-point terms cover, with those under 50 cm⁻¹ raised to that. The spread is that of the methods with dispersion. It isn't the whole error, since tunnelling, other paths, anharmonic motion and the other atoms' entropy are left out. None is given where a barrier is too low for the theory, or from a molecule that the method binds by under 3kT. They haven't been checked against measurements, and aren't rates of growth or etching.", "tables": [{"of": "From the path's start over the saddle. The molecule can desorb instead, so this doesn't rank gases by how readily they react.", "rates": [{"celsius": 1100, "log10_per_second": {"r²SCAN+rVV10": 12.4, "HSE06-D3(BJ)": 12.5, "rev-vdW-DF2": null, "RPBE": null}}, {"celsius": 1350, "log10_per_second": {"r²SCAN+rVV10": 12.5, "HSE06-D3(BJ)": 12.5, "rev-vdW-DF2": null, "RPBE": 12.6}}, {"celsius": 1600, "log10_per_second": {"r²SCAN+rVV10": 12.5, "HSE06-D3(BJ)": 12.5, "rev-vdW-DF2": null, "RPBE": 12.6}}]}, {"of": "Backwards from the path's end over the saddle.", "rates": [{"celsius": 1100, "log10_per_second": {"r²SCAN+rVV10": 5.3, "HSE06-D3(BJ)": 4.6, "rev-vdW-DF2": 5.3, "RPBE": 6.1}, "spread_in_decades": 0.7}, {"celsius": 1350, "log10_per_second": {"r²SCAN+rVV10": 6.7, "HSE06-D3(BJ)": 6.1, "rev-vdW-DF2": 6.7, "RPBE": 7.3}, "spread_in_decades": 0.6}, {"celsius": 1600, "log10_per_second": {"r²SCAN+rVV10": 7.6, "HSE06-D3(BJ)": 7.1, "rev-vdW-DF2": 7.7, "RPBE": 8.2}, "spread_in_decades": 0.6}]}]}, "notes": ["In the potential, 10 of the 10 paths that were found reached the product with no saddle."], "states": {"about": "All of these are r²SCAN+rVV10's, unless a key names another method. An atom's number is its place in the cell, and a bonded neighbour is any atom within about 1.3 times the sum of the covalent radii, which at a saddle can be a mere contact. Energies count from the surface before the step, with any arriving gas far away. An imaginary wavenumber is from DFT's curvature along a direction that the optimiser's model gave, so its size is a lower limit. Stiff vibrations are the harmonic ones above 1300 cm⁻¹, of the atoms around the reacting bonds alone. Atoms' moments are Hirshfeld's. A slab's gap and edges are those of the whole thin slab at its k-points, surface states and underside included, so they aren't the material's own. Those points omit Γ, so they can overstate even the slab's gap, and serve only to compare states. Where a molecule has no bound empty level, its LUMO is a state of its box. The dipole is the whole cell's, and is positive where its positive end is on top.", "in_order": [{"state": "the surface before the step", "is": "a minimum", "stiff_vibrations_per_cm": [3015, 3017], "bonded_neighbours_Å": {"Si19": "C2 1.87, C47 1.87, C3 1.87", "C42": "Si75 1.83, Si74 1.84, Si70 1.84"}, "bader_charges_e": {"Si19": 2.2, "C42": -2.34}, "moments_muB": {"cell": 0.0, "C42": -0.54, "Si19": 0.52}, "gap_eV": {"r²SCAN+rVV10": 0.94, "HSE06-D3(BJ)": 1.42}, "band_edges_from_the_vacuum_eV": {"r²SCAN+rVV10": {"highest_filled": -3.8, "lowest_empty": -2.86}, "HSE06-D3(BJ)": {"highest_filled": -4.03, "lowest_empty": -2.61}}, "dipole_e_Å": 2.48}, {"state": "the arriving gas", "is": "a molecule of SiCl₂", "bonded_neighbours_Å": {"Si231": "Cl232 2.08, Cl233 2.08"}, "bader_charges_e": {"Si231": 1.51}, "homo_lumo_gap_eV": {"r²SCAN+rVV10": 3.3, "HSE06-D3(BJ)": 4.12}}, {"state": "the path's start", "is": "a minimum", "energy_eV": -1.79, "lengths_Å": {"Si231–Si19": 2.44, "Si231–C42": 3.84}, "stiff_vibrations_per_cm": [3004, 3006], "bonded_neighbours_Å": {"Si19": "C2 1.87, C3 1.87, C47 1.88, Si231 2.44", "C42": "Si75 1.83, Si74 1.84, Si70 1.84", "Si231": "Cl232 2.08, Cl233 2.08, Si19 2.44"}, "bader_charges_e": {"Si19": 2.44, "C42": -2.29, "Si231": 1.2, "sum over the atoms from the gas": -0.36}, "moments_muB": {"cell": 0.0, "C42": 0.59, "Si231": -0.59}, "gap_eV": {"r²SCAN+rVV10": 1.55, "HSE06-D3(BJ)": 2.15}, "dipole_e_Å": 2.19}, {"state": "the saddle", "is": "a saddle", "energy_eV": -1.69, "lengths_Å": {"Si231–Si19": 2.46, "Si231–C42": 3.38}, "imaginary_wavenumber_per_cm": 208, "stiff_vibrations_per_cm": [3010, 3016], "bonded_neighbours_Å": {"Si19": "C2 1.86, C47 1.87, C3 1.87, Si231 2.46", "C42": "Si75 1.83, Si74 1.84, Si70 1.85", "Si231": "Cl232 2.08, Cl233 2.08, Si19 2.46"}, "bader_charges_e": {"Si19": 2.55, "C42": -2.35, "Si231": 1.16, "sum over the atoms from the gas": -0.39}, "moments_muB": {"cell": 0.0, "Si231": 0.52, "C42": -0.49}, "gap_eV": {"r²SCAN+rVV10": 1.03, "HSE06-D3(BJ)": 1.46}, "dipole_e_Å": 2.27}, {"state": "the path's end", "is": "a minimum", "energy_eV": -4.09, "lengths_Å": {"Si231–Si19": 2.53, "Si231–C42": 1.91}, "stiff_vibrations_per_cm": [3004, 3014], "bonded_neighbours_Å": {"Si19": "C2 1.87, C47 1.88, C3 1.90, Si231 2.53", "C42": "Si75 1.90, Si231 1.91, Si70 1.91, Si74 1.94", "Si231": "C42 1.91, Cl232 2.12, Cl233 2.14, Si19 2.53"}, "bader_charges_e": {"Si19": 2.3, "C42": -2.81, "Si231": 1.97, "sum over the atoms from the gas": 0.41}, "gap_eV": {"r²SCAN+rVV10": 3.11, "HSE06-D3(BJ)": 3.75}, "dipole_e_Å": 2.18}]}, "structures": {"about": "Positions in Å of the reacting groups and the atoms that hold them, with the vacuum along +z. The slab is periodic in its plane, so two bonded atoms may be printed a cell apart. The minima and saddles are r²SCAN+rVV10's.", "the path's start": "C2 4.60 9.75 13.12; C3 7.69 9.71 13.13; Si19 6.13 8.86 12.53; C42 4.61 6.22 10.44; C47 6.15 8.87 10.65; Si70 4.61 4.43 10.01; Si74 3.06 7.11 10.01; Si75 6.16 7.10 10.01; Si231 5.93 6.90 13.98; Cl232 4.76 5.22 13.57; Cl233 7.70 6.06 14.68", "the saddle": "C2 4.59 9.73 13.12; C3 7.66 9.66 13.13; Si19 6.10 8.85 12.49; C42 4.63 6.23 10.50; C47 6.15 8.87 10.63; Si70 4.62 4.44 10.02; Si74 3.08 7.11 10.02; Si75 6.16 7.10 10.01; Si231 5.82 6.68 13.62; Cl232 4.30 5.27 13.86; Cl233 7.50 5.55 14.09", "the path's end": "C2 4.55 9.77 13.12; C3 7.60 9.61 13.12; Si19 6.01 8.78 12.49; C42 4.68 6.21 10.73; C47 6.13 8.88 10.61; Si70 4.63 4.44 10.03; Si74 3.10 7.10 10.04; Si75 6.17 7.11 9.98; Si231 5.14 6.41 12.57; Cl232 3.69 5.46 13.78; Cl233 6.72 5.27 13.45"}, "notes_on_the_results": {"doubts": ["One of the potential's lowest adsorbed complexes reacted as DFT relaxed it, by this step or another, so there may be a way with no barrier, or a deeper well before the saddle."]}, "run_times": ["relaxations with the learned potential PET-MAD and D3(BJ) (230 atoms): 41 s on 8 vCPUs (Intel Xeon).", "r²SCAN+rVV10 relaxation in our DFT code, with the learned potential PET-MAD choosing the steps, 4 runs (230 to 233 atoms): 83 to 1,508 s each on 16 vCPUs (AMD EPYC, Intel Xeon).", "r²SCAN+rVV10 single point in our DFT code, with a search for lower electronic states, 7 runs (230 to 233 atoms): 181 to 767 s each on 16 vCPUs (AMD EPYC).", "search for the step's paths with the learned potential PET-MAD and D3(BJ) (233 atoms): 1,033 s on 16 vCPUs (AMD EPYC).", "r²SCAN+rVV10 relaxation of a molecule in our DFT code, with the learned potential PET-MAD choosing the steps (3 atoms): 15 s on 8 vCPUs (AMD EPYC).", "r²SCAN+rVV10 single point of a molecule in our DFT code, with a search for lower electronic states (3 atoms): 24 s on 8 vCPUs (AMD EPYC).", "r²SCAN+rVV10 search for saddles and their ends in our DFT code, with the learned potential PET-MAD choosing the steps (233 atoms): 7,691 s on 16 vCPUs (AMD EPYC).", "rev-vdW-DF2 single point of a molecule in our DFT code, with a search for lower electronic states (3 atoms): 11 s on 8 vCPUs (AMD EPYC).", "RPBE single point of a molecule in our DFT code, with a search for lower electronic states (3 atoms): 6 s on 8 vCPUs (AMD EPYC).", "HSE06-D3(BJ) single point of a molecule in our DFT code, with a search for lower electronic states (3 atoms): 16 s on 8 vCPUs (AMD EPYC).", "rev-vdW-DF2 single point in our DFT code, with a search for lower electronic states (230 atoms): 253 s on 16 vCPUs (Intel Xeon).", "RPBE single point in our DFT code, with a search for lower electronic states (230 atoms): 405 s on 16 vCPUs (Intel Xeon).", "HSE06-D3(BJ) single point in our DFT code, with a search for lower electronic states (230 atoms): 34 s on one H200.", "rev-vdW-DF2 single points on 3 structures in our DFT code, with a search for lower electronic states (233 atoms): 767 s on 16 vCPUs (Intel Xeon).", "RPBE single points on 3 structures in our DFT code, with a search for lower electronic states (233 atoms): 636 s on 16 vCPUs (AMD EPYC).", "HSE06-D3(BJ) single points on 3 structures in our DFT code, with a search for lower electronic states (233 atoms): 86 s on one H200.", "r²SCAN+rVV10 force constants by finite differences in our DFT code, 4 runs (230 to 233 atoms): 1,894 to 8,029 s each on 16 vCPUs (AMD EPYC).", "r²SCAN+rVV10 force constants by finite differences in our DFT code (3 atoms): 42 s on 8 vCPUs (AMD EPYC)."]}